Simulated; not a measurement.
{"material": "amorphous Hf₄₈Zr₂₉La₂₃ oxide", "family": "amorphous high-κ oxides", "design": {"base": "Hf", "second": "Zr", "second_percent": 29, "third": "La", "third_percent": 23, "fourth": null, "fourth_percent": 0, "nitrogen": 0}, "nominal_atomic_percent": {"Hf": 16.64, "La": 7.97, "O": 65.34, "Zr": 10.05}, "method": "One cell of this glass, which learned potentials quenched from the melt and DFT then relaxed. One cell's values scatter about the glass's. Springs kept the hot anions from pairing. So fast a quench leaves more disorder than a real glass has, and the composition may really crystallise or unmix. VASP then calculated the cells in r²SCAN+rVV10 at one k-point, without spin. A cell counts as relaxed if no force is over 0.15 eV/Å. A learned potential proposes how the ions follow a strain or a field, and directions in which it slides are pinned. That can leave one cell's modulus a fifth too high. The moduli are Voigt's averages, an upper bound. Neighbours are counted within 1.32 times the cation's usual distance to its three nearest anions, and their means are over the cations. The mean bond length averages each kind of bond's median. The formation energy is from the elements' crystals and molecules, whose runs had their own cutoff and k-meshes, with no correction. The electrons' responses are plain r²SCAN's. The spectrum is of independent electrons on a finer mesh, with the empty bands raised by HSE06's shift. Tauc's line is fitted where α is 30,000 to 200,000 per cm, and no gap is given where it ends well below the cells' lowest transitions. The index is at 633 nm, from ε∞ in a finite field, with that spectrum's dispersion.", "check_against_measurements": {"summary": "Against measurements on dense films and bulk glasses of oxides and oxynitrides, this method's mean error, and its root-mean-square error in a change, were: density 1% low and 5% (45 cases); Young's modulus 18% low and 21% (29 cases); index 1% high and 3% (34 cases); dielectric constant κ 3% low and 37% (76 cases); Tauc gap 13% low and 23% (31 cases, and 1 with no value). Over amorphous materials of all sorts, they were 1% high and 2% for 50 bond lengths, and 1% high and 13% for 53 coordination numbers. No formation energy or thermal conductivity was compared.", "properties": {"density": {"bar": "met", "least_change_taken_as_resolved": "12%"}, "Young's modulus": {"bar": "missed, with an error in a change of 21% (23% among films), against a bar of 11% and 64% for predicting no change", "least_change_taken_as_resolved": "26%"}, "refractive index": {"bar": "missed, with an error in a change of 4.1% among films, against a bar of 3.5% and 19% for predicting no change", "least_change_taken_as_resolved": "7%"}, "dielectric constant κ": {"bar": "missed, with an error in a change of 37% (45% among films), against a bar of 15% and 90% for predicting no change", "least_change_taken_as_resolved": "57%"}, "Tauc gap": {"bar": "missed, with an error in a change of 23%, against a bar of 9% and 39% for predicting no change", "least_change_taken_as_resolved": "26%"}, "mean bond length": {"bar": "missed, with an error in a change of 2.7% among films, against a bar of 2% and 22% for predicting no change", "least_change_taken_as_resolved": "4%"}, "mean coordination number": {"bar": "missed, with an error in a change of 13% (15% among films), against a bar of 10% and 69% for predicting no change", "least_change_taken_as_resolved": "17%"}}}, "atoms_in_the_cell": {"Hf": 17, "La": 8, "O": 66, "Zr": 10}, "density_g_per_cm3": 7.473, "youngs_modulus_gpa": 130.786, "mean_coordination": 6.486, "mean_bond_length_angstrom": 2.211, "formation_energy_ev_per_atom": -3.736, "static_dielectric_constant": 19.778, "refractive_index": 2.092, "tauc_gap_ev": 5.345, "bulk_modulus_gpa": 104.479, "shear_modulus_gpa": 50.639, "electronic_dielectric_constant": 4.248, "hse06_gap_between_levels_at_gamma_ev": 5.2, "failures": [], "structure_from_the_learned_potential": {"cubic_cell_side_angstrom": 11.101, "positions_angstrom": {"Hf": [[9.578, 0.002, 4.814], [4.176, 1.555, 7.931], [6.3, 5.416, 3.407], [3.364, 5.334, 8.367], [3.627, 4.05, 5.33], [5.758, 4.036, 0.004], [3.948, 0.427, 4.644], [8.069, 7.984, 3.854], [9.661, 9.866, 9.284], [4.401, 8.099, 3.796], [7.459, 1.643, 9.95], [1.412, 0.653, 9.655], [4.86, 7.027, 0.415], [2.461, 5.175, 2.358], [9.061, 2.997, 2.091], [0.608, 6.702, 8.872], [9.59, 8.082, 6.658]], "La": [[6.583, 11.08, 2.574], [6.261, 9.685, 10.454], [0.836, 8.616, 3.912], [9.508, 6.889, 0.707], [1.961, 8.822, 0.532], [0.219, 4.882, 5.063], [6.731, 10.664, 6.958], [1.016, 1.716, 2.981]], "O": [[10.987, 1.201, 5.704], [11.052, 10.446, 10.659], [1.553, 3.743, 1.174], [5.902, 0.397, 9.037], [7.313, 5.139, 8.887], [6.062, 2.014, 6.895], [8.152, 8.875, 8.103], [7.91, 3.935, 6.436], [3.422, 1.146, 2.841], [0.222, 2.257, 9.777], [4.368, 3.22, 1.044], [2.555, 7.216, 8.356], [5.845, 1.28, 4.347], [10.956, 0.158, 8.19], [5.92, 5.458, 1.418], [7.498, 3.754, 3.324], [8.088, 6.4, 2.686], [8.681, 2.9, 8.867], [5.472, 8.127, 2.007], [3.509, 2.086, 5.665], [4.113, 8.651, 10.604], [6.309, 7.186, 4.492], [1.649, 4.916, 9.375], [8.879, 8.996, 10.914], [5.201, 0.123, 0.771], [5.857, 2.897, 9.397], [4.1, 3.601, 7.584], [10.222, 1.494, 1.418], [10.871, 9.645, 5.892], [4.566, 5.388, 10.073], [3.288, 8.288, 5.613], [2.408, 5.146, 6.425], [9.796, 7.388, 4.706], [8.3, 9.507, 5.399], [10.527, 3.609, 7.046], [1.076, 6.202, 3.245], [4.131, 5.718, 3.614], [7.963, 0.258, 0.346], [8.47, 1.165, 6.166], [4.168, 10.878, 6.771], [10.756, 10.792, 3.228], [5.207, 5.953, 7.464], [10.709, 6.294, 7.046], [8.193, 6.596, 6.971], [1.929, 0.401, 0.608], [2.186, 3.776, 3.941], [5.492, 8.755, 8.002], [6.611, 7.348, 10.31], [7.425, 2.922, 0.517], [10.86, 8.678, 1.77], [5.679, 4.164, 5.134], [0.512, 7.254, 10.744], [9.888, 4.418, 0.915], [2.069, 1.444, 7.753], [2.808, 8.732, 2.777], [10.728, 8.451, 8.349], [10.424, 3.34, 3.532], [10.17, 5.441, 9.58], [8.334, 9.512, 2.592], [2.04, 10.827, 4.752], [3.372, 1.414, 9.834], [3.011, 6.55, 1.023], [8.508, 0.348, 8.712], [8.413, 1.264, 3.569], [5.191, 9.887, 4.223], [2.131, 9.999, 8.344]], "Zr": [[9.164, 4.897, 7.859], [7.238, 2.535, 5.002], [9.815, 10.475, 1.295], [1.306, 11.072, 6.608], [6.719, 7.088, 8.305], [0.311, 3.968, 10.713], [3.555, 8.819, 7.492], [3.706, 1.345, 0.802], [6.193, 4.0, 7.563], [9.865, 1.796, 7.607]]}}, "structure_relaxed_by_dft": {"cubic_cell_side_angstrom": 11.075, "positions_angstrom": {"Hf": [[9.56, 0.005, 4.819], [4.162, 1.56, 7.92], [6.301, 5.373, 3.403], [3.349, 5.323, 8.35], [3.626, 4.028, 5.316], [5.748, 4.081, 11.07], [3.944, 0.392, 4.644], [8.022, 7.963, 3.85], [9.651, 9.835, 9.248], [4.377, 8.042, 3.821], [7.406, 1.66, 9.935], [1.405, 0.636, 9.635], [4.877, 7.052, 0.435], [2.488, 5.11, 2.316], [9.042, 2.981, 2.078], [0.596, 6.662, 8.841], [9.568, 8.06, 6.632]], "La": [[6.514, 11.026, 2.567], [6.279, 9.699, 10.4], [0.822, 8.584, 3.891], [9.495, 6.879, 0.73], [1.954, 8.799, 0.516], [0.233, 4.874, 5.034], [6.694, 10.651, 6.901], [1.024, 1.686, 2.969]], "O": [[10.977, 1.2, 5.701], [11.034, 10.424, 10.645], [1.565, 3.669, 1.137], [5.849, 0.414, 8.98], [7.279, 5.137, 8.874], [6.055, 2.008, 6.902], [8.138, 8.873, 8.066], [7.894, 3.929, 6.404], [3.507, 1.127, 2.827], [0.143, 2.227, 9.671], [4.328, 3.332, 1.078], [2.536, 7.198, 8.347], [5.879, 1.171, 4.446], [10.932, 0.113, 8.159], [5.952, 5.489, 1.41], [7.464, 3.7, 3.298], [8.088, 6.351, 2.716], [8.605, 2.911, 8.834], [5.488, 8.163, 2.035], [3.524, 2.061, 5.66], [4.122, 8.671, 10.596], [6.281, 7.134, 4.492], [1.647, 4.872, 9.356], [8.852, 8.995, 10.879], [5.263, 0.301, 0.683], [5.801, 2.906, 9.385], [4.08, 3.598, 7.554], [10.214, 1.502, 1.394], [10.85, 9.62, 5.886], [4.565, 5.431, 10.039], [3.249, 8.264, 5.62], [2.402, 5.148, 6.396], [9.778, 7.369, 4.68], [8.281, 9.476, 5.373], [10.5, 3.6, 7.025], [1.101, 6.157, 3.196], [4.137, 5.671, 3.593], [7.959, 0.287, 0.393], [8.469, 1.15, 6.181], [4.103, 10.839, 6.767], [10.721, 10.759, 3.22], [5.19, 5.936, 7.43], [10.671, 6.265, 7.018], [8.156, 6.582, 6.938], [1.938, 0.421, 0.622], [2.196, 3.735, 3.916], [5.471, 8.741, 7.991], [6.606, 7.352, 10.292], [7.406, 2.956, 0.501], [10.832, 8.641, 1.766], [5.672, 4.124, 5.118], [0.514, 7.219, 10.714], [9.88, 4.413, 0.92], [2.042, 1.453, 7.731], [2.815, 8.697, 2.773], [10.713, 8.408, 8.322], [10.394, 3.315, 3.526], [10.145, 5.401, 9.555], [8.283, 9.474, 2.572], [2.017, 10.82, 4.706], [3.332, 1.479, 9.81], [3.037, 6.522, 1.019], [8.484, 0.351, 8.756], [8.395, 1.24, 3.554], [5.185, 9.816, 4.277], [2.135, 10.0, 8.43]], "Zr": [[9.129, 4.888, 7.83], [7.239, 2.508, 4.998], [9.764, 10.464, 1.287], [1.311, 11.055, 6.578], [6.693, 7.077, 8.279], [0.292, 3.923, 10.667], [3.532, 8.82, 7.514], [3.696, 1.432, 0.79], [6.175, 3.989, 7.539], [9.873, 1.804, 7.651]]}}, "run_times": ["melt and quench on the learned potential PET-MAD-S 1.6 (with VASP's single points, to correct its pressure), 6 runs (98 to 101 atoms): 4,096 to 18,028 s each on 4 vCPUs (AMD EPYC, Intel Xeon).", "r²SCAN+rVV10 relaxation in VASP, 6 runs (98 to 101 atoms): 769 to 5,463 s each on 16 vCPUs (AMD EPYC, Intel Xeon).", "r²SCAN response to a field in VASP, 4 runs (98 to 101 atoms): 1,877 to 3,879 s each on 16 vCPUs (AMD EPYC, Intel Xeon).", "r²SCAN+rVV10 force constants in VASP, 4 runs (98 to 101 atoms): 734 to 1,365 s each on 16 vCPUs (AMD EPYC, Intel Xeon).", "r²SCAN+rVV10 elastic constants in VASP, 6 runs (98 to 101 atoms): 1,213 to 2,364 s each on 16 vCPUs (AMD EPYC, Intel Xeon).", "HSE06 levels in VASP, 4 runs (98 to 101 atoms): 311 to 675 s each on 16 vCPUs (AMD EPYC, Intel Xeon).", "r²SCAN optical spectrum in VASP, 4 runs (98 to 101 atoms): 1,131 to 2,280 s each on 16 vCPUs (AMD EPYC, Intel Xeon)."]}